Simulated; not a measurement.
{"formula": "La5Ir2", "space_group": "C2/c", "property": "dilute substitutional solute", "of": {"solute": "Al"}, "method": {"name": "r²SCAN supercell, relaxed in a fixed cell and corrected for its strain", "program": "dft", "known_error": "In pure non-magnetic metals, plain r²SCAN missed 22 measured heats of solution by 0.13 eV on average and up to 0.5, 32 changes of volume by 0.6 Å³ and up to 3.8, with transition metals' the worst, and 18 bindings with a vacancy by 0.07 eV and up to 0.2, and all three heats at saturation were 0.3 to 0.7 eV too high; no compound was checked; no magnet was checked in this functional."}, "notes": ["One atom of Al took the place of one of Ir or La in a ferromagnetic supercell of 56 atoms that repeats every 10.1 Å, and the atoms were relaxed in the fixed cell. Each of four unlike sites was calculated.", "An element's sites are numbered in the order in which the structure lists them.", "The values leave out spin–orbit coupling."], "caution": "The crystal's structure or ground state is in some doubt; see the notes after the results.", "values": {"heat_of_solution_from_its_element_eV": null, "heat_of_solution_at_saturation_eV": null, "change_of_volume_Å3_per_solute_atom": null}, "structure": {"cell": {"a": 17.014, "b": 6.845, "c": 7.393, "beta": 94.97}, "sites": [["La", "4e", 0, 0.0736, 0.25], ["La", "8f", 0.0912, 0.3935, 0.9095], ["La", "8f", 0.2157, 0.064, 0.3294], ["Ir", "8f", 0.1126, 0.2097, 0.5812]], "relaxed_in": "r²SCAN", "starting_structure": "a calculated one from the Materials Project"}, "ground_state": {"method": "r²SCAN", "program": "dft", "energy_above_hull_meV_per_atom": 0, "magnetic_order": "ferromagnetic", "kind_of_order_is_decided_in_this_method": false}, "notes_on_the_results": {"notes": ["With the Al on La2, a check fails. One Ir lies 9.5 Å away, about as far as the supercell reaches, yet its bond to one La, which is 6.2 Å from the defect, goes from 3.33 to 3.58 Å. So the distortion may be that of the defect and its copies together, and a lone one's may differ. So the numbers below are only as calculated, and none counts as a value.", "Its heat of solution on Ir is −0.42 eV, counted from fcc Al (space group Fm-3m), so dissolving it gives off heat. That is for the growth of the host that favours the solute most, with a chemical potential, counted from the element at 0 K, of −2.08 eV for Ir, in equilibrium with solid La₃Ir from the Materials Project. The heat would be −0.11 eV on La2, 0.01 eV on La3 and 0.16 eV on La1, in the growth that favours each. So those differences needn't be site preferences. The Al prefers the site of Ir to that of La2 by 0.36 eV where the host is grown poorest in Ir, and the site of Ir to that of La2 by 0.19 eV where it is poorest in La. At saturation the heat on Ir is 0.54 eV, with chemical potentials, counted from the elements at 0 K, of −0.88 eV for Al and −2.00 eV for Ir, in equilibrium with solid LaAl from the Materials Project and solid La₃Al from the Materials Project. The higher the heat at saturation, the less dissolves.", "With the Al on Ir, relaxing moves the nearest atoms: 7 La by 0.02 to 0.35 Å outwards. The Al ends 0.17 Å off the site, and as nearest neighbours has 8 La at 3.10 to 3.50 Å. By the cell's stress and the host's bulk modulus, each atom of Al would swell the crystal by 9.4 Å³, or 31% of a mean atom's volume. The Al has next to no moment. It changes the crystal's net moment by −0.47 μB.", "On La3 the Al would change the volume by −15.8 Å³, and has 3 Ir at 2.59 to 4.04 Å and 10 La at 3.35 to 4.03 Å. On La1 it would change the volume by −16.1 Å³, and has 4 Ir at 2.72 to 3.03 Å and 2 La at 3.41 Å.", "No site between the atoms was calculated. Each cell was relaxed again after the Al had been pushed 0.3 Å off its place, so that no symmetry could hold it. That gained no more than 0.02 eV. A lower form may still have been missed. Zero-point motion and the entropy of vibrations are left out.", "The remaining notes are on the crystal's structure and ground state.", "The magnetic order is undecided, since the lowest states are too close to rank with confidence. DFT often gives a metal weak moments that the real one lacks, so this one's may not be real."]}, "run_times": {"this_property": ["Choice of a supercell: 2 s on 16 vCPUs (AMD EPYC).", "r²SCAN single point, 3 runs (14 atoms, 384 k-points, spin-polarised): 8.6 to 9.2 min each on 16 vCPUs (AMD EPYC), summing to 27 min.", "r²SCAN single point, 8 runs (56 atoms, 96 k-points, spin-polarised): 13 to 23 min each on 32 vCPUs (AMD EPYC), summing to 2.3 h.", "r²SCAN relaxation in a fixed cell, 12 runs (56 atoms, 12 k-points, spin-polarised): from 8.2 min (5 steps) to 26 min (13 steps) on 16 vCPUs (AMD EPYC), summing to 2.8 h.", "Together these used 127 vCPU-hours.", "Its runs, timed or not, include those on the perfect crystal, but not any shared ones behind its elements' energies and its competing phases."]}}